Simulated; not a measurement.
{"formula": "Nb2CoB2", "space_group": "Cmmm", "property": "plasma frequency and Fermi velocity", "method": {"name": "r²SCAN", "program": "The DFT code and BoltzTraP2 26.3.1", "known_error": "In our tests on 28 metals, its plasma frequencies missed the measured ones by 13% in the median and were mostly too high, most of all in the magnets Fe and FeSn, at 1.7 and 2.6 times the measured."}, "notes": ["BoltzTraP2 interpolated the bands from 4959 irreducible k-points. The sums over the Fermi surface are at 300 K, without spin–orbit coupling. The plasma frequency is Drude's, unscreened. All electrons are taken to have one mean free path λ, which isn't calculated. Correlations that make electrons heavier are left out.", "These are the figures of the magnetic order that is given, and can change much with that order.", "The remaining notes are on the crystal's structure and ground state.", "r²SCAN puts the magnetic metals Cr, Fe and Co too low in energy beside many of their compounds, so one that has been made can seem unstable, most of all where that element is among its competing phases.", "r²SCAN can give a metal moments that are too large, or that the real one lacks, and can choose the wrong order."], "caution": "The crystal's structure or ground state is in some doubt; see the notes after the results.", "structure": {"cell": {"a": 3.066, "b": 11.369, "c": 3.273}, "sites": [["Nb", "4i", 0, 0.1356, 0], ["Co", "2c", 0.5, 0, 0.5], ["B", "4j", 0, 0.2912, 0.5]], "relaxed_in": "r²SCAN", "starting_structure": "a calculated one from the Open Quantum Materials Database"}, "values": {"plasma_frequency_eV": 3.77, "rms_fermi_velocity_1e5_m_per_s": 4.5, "resistivity_times_mean_free_path_1e-16_ohm_m2": 16.7, "lowest_plasma_frequency_eV": 3.31, "highest_plasma_frequency_eV": 4.21, "resistivity_times_mean_free_path_along_best_axis_1e-16_ohm_m2": 14.1, "resistivity_times_mean_free_path_along_worst_axis_1e-16_ohm_m2": 19.7}, "ground_state": {"method": "r²SCAN", "program": "dft", "energy_above_hull_meV_per_atom": 18, "magnetic_order": "antiferromagnetic", "kind_of_order_is_decided_in_this_method": false}, "notes_on_the_results": {"notes": ["The plasma frequency is 4.21 eV along c, 3.74 along a and 3.31 along b, with a root mean square of 3.77. On their own k-mesh, these sums have 0.31 states per eV and atom at the Fermi level.", "The resistivity times λ is 14.1 × 10⁻¹⁶ Ω m² along c, 17.4 along a and 19.7 along b, with a harmonic mean of 16.7.", "The remaining notes are on the crystal's structure and ground state.", "The magnetic order is undecided, since the lowest states are too close to rank with confidence.", "A non-collinear magnetic order, of which none was calculated, is likely to be lower."]}, "run_times": {"this_property": ["r²SCAN single point with band energies, 23 runs (20 atoms, 480 k-points, spin-polarised): from 52 s (bands at 98 k-points) to 2.9 min (bands at 320 k-points) on 16 vCPUs (Intel Xeon), summing to 38 min.", "BoltzTraP2, band interpolation and Boltzmann transport, 4 runs (20 atoms, 12 bands): from 4 s (98 irreducible k-points) to 18 s (1,875 irreducible k-points) on 4 vCPUs (Intel Xeon), summing to 33 s.", "BoltzTraP2, band interpolation and Boltzmann transport (20 atoms, 12 bands, 4,959 irreducible k-points): 55 s on 32 vCPUs (AMD EPYC).", "Together these used 11 vCPU-hours."]}}